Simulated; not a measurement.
{"formula": "C22H24Eu2O16", "space_group": "P-1", "property": "band gap and magnetic moments under pressure", "method": {"name": "r²SCAN+rVV10, from cells of slightly less and more volume with the shape and atoms relaxed, at 0 K", "program": "dft", "known_error": "In our tests of r²SCAN on nine mostly stiff crystals without moments, the gap's dE/d ln V was on average 1.0 eV from the measured one and its dE/dP 7 meV per GPa, though a soft crystal's error per GPa can be many times that, and those tests say nothing of a magnet's slopes."}, "notes": ["Its molecules, chains or layers are only weakly bound to one another, so the modulus, and any slope per GPa, is rough.", "The remaining notes are on the crystal's structure and ground state.", "r²SCAN puts Eu's filled 4f levels too high, which narrows the gap of a compound of divalent Eu or closes it, and its volume can be 5% too small. It also binds trivalent Eu too weakly, by about 0.6 eV for each Eu atom beyond its usual error, in our test against measurement.", "Beside the open 4f shell of trivalent Ce, Eu or Yb, the gap in r²SCAN+rVV10 usually opens at the 4f levels, and was 4 to 8 times too narrow in our tests on five oxides.", "r²SCAN+rVV10 can choose the wrong magnetic order, or give one to a crystal that really has none."], "caution": "The crystal's structure or ground state is in some doubt; see the notes after the results.", "values": {"gap_slope_with_pressure_meV_per_GPa": 57.6, "gap_slope_with_log_volume_eV": -1.59, "least_direct_gap_slope_with_log_volume_eV": -1.9, "log_moment_slope_with_log_volume": 0.11, "hydrostatic_bulk_modulus_GPa": 27.6}, "structure": {"cell": {"a": 6.777, "b": 9.858, "c": 10.57, "alpha": 90.91, "beta": 110.65, "gamma": 108.13}, "sites": [["Eu", "2i", 0.246, 0.4091, 0.0802], ["H", "2i", -0.0061, 0.6499, 0.6756], ["H", "2i", 0.1204, 0.8825, 1.0114], ["H", "2i", 0.1175, 0.8672, 0.3467], ["H", "2i", 0.1411, 0.4143, 0.5838], ["H", "2i", 0.1346, 0.6041, 0.4301], ["H", "2i", 0.2373, 0.7662, 0.0447], ["H", "2i", 0.187, 0.8421, 0.5895], ["H", "2i", 0.2721, 0.6726, 0.6849], ["H", "2i", 0.0915, 0.1436, 0.87], ["H", "2i", 0.3306, 0.252, 0.8752], ["H", "2i", 0.4272, 0.3257, 0.4531], ["H", "2i", 0.3847, 0.0576, 0.7655], ["C", "2i", 0.0219, 0.472, 0.569], ["C", "2i", 0.1172, 0.5964, 0.6869], ["C", "2i", 0.2333, 0.1134, 0.2385], ["C", "2i", 0.1748, 0.5451, 0.8238], ["C", "2i", 0.2, 0.9618, 0.4236], ["C", "2i", 0.2679, 0.0979, 0.3846], ["C", "2i", 0.2406, 0.9477, 0.56], ["C", "2i", 0.3747, 0.2197, 0.4829], ["C", "2i", 0.3501, 0.0687, 0.6586], ["C", "2i", 0.4169, 0.2053, 0.6201], ["C", "2i", 0.4658, 0.6643, 0.2762], ["O", "2i", 0.1206, 0.0053, 0.1489], ["O", "2i", 0.0295, 0.5046, 0.8782], ["O", "2i", 0.116, 0.7892, -0.0245], ["O", "2i", 0.1956, 0.2442, 0.8928], ["O", "2i", 0.3257, 0.2378, 0.214], ["O", "2i", 0.3667, 0.5376, 0.8859], ["O", "2i", 0.4171, 0.6784, 0.1492], ["O", "2i", 0.4175, 0.541, 0.3116]], "relaxed_in": "r²SCAN+rVV10", "starting_structure": "a measured one from the Crystallography Open Database"}, "ground_state": {"method": "r²SCAN+rVV10", "program": "dft", "energy_above_hull_meV_per_atom": 112, "band_gap_eV": 0.46, "magnetic_order": "ferromagnetic", "kind_of_order_is_decided_in_this_method": false}, "notes_on_the_results": {"notes": ["With 2% less and more volume (steps of 0.02 in ln V), and the shape and atoms relaxed, in the same magnetic order, the pressure changes by +0.58 and −0.52 GPa, which is a bulk modulus of 27.6 GPa. Each 1% of volume changes a by 0.39%, b by 0.58% and c by 0.10%, and the angles too.", "The r²SCAN+rVV10 gap changes by +32 meV when squeezed and by −31 meV when stretched, so dE/d ln V is −1.59 eV and dE/dP is 57.6 meV per GPa.", "The least direct gap changes by +35 meV when squeezed and by −41 meV when stretched, so its dE/d ln V is −1.90 eV and its dE/dP is 68.8 meV per GPa.", "The integral of the spin density's size, which is 0.20 μB per atom, changes by −0.18% when squeezed and by +0.25% when stretched, so d ln m/d ln V is 0.11. The net moment doesn't change.", "The remaining notes are on the crystal's structure and ground state.", "The crystal's relaxation moved far from the starting structure.", "Its Eu has a moment of about 6 μB, which marks it as trivalent, or nearly so. The real trivalent ion has no moment in its ground state, since its orbital moment, which is left out here, cancels its spin. r²SCAN+rVV10 also puts its one empty majority-spin 4f level at or just above the Fermi level, which closes any real gap or makes it far too narrow.", "The magnetic order is undecided, since the lowest states are too close to rank with confidence."]}, "run_times": {"this_property": ["r²SCAN+rVV10 relaxation in a fixed cell, 11 runs (64 atoms, 72 k-points, spin-polarised): from 74 s (1 step) to 6.8 min (9 steps) on 16 vCPUs (AMD EPYC), summing to 45 min.", "r²SCAN+rVV10 single point with band energies, 3 runs (64 atoms, 72 k-points, spin-polarised): from 61 s (bands at 23 k-points) to 78 s (bands at 40 k-points) on 16 vCPUs (AMD EPYC), summing to 3.6 min.", "Together these used 13 vCPU-hours."]}}